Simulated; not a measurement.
{"formula": "Mn2NiIr", "space_group": "I-4m2", "property": "Bader charges", "method": {"name": "r²SCAN, with Bader's analysis of the density", "program": "our DFT code", "known_error": "In our tests on over 100 crystals, our DFT code's and VASP's mean charges of an element differed by 0.01 e in the median, and by about 0.3 e at most, in perchlorates, where our DFT code's match a calculation with all the electrons."}, "notes": ["A Bader charge is not an oxidation state: in a salt it's usually smaller, and in an alloy it also counts how the atoms share the space.", "Our own script averages the atoms' charges, and gives any maximum of the density on a bond between two like atoms of a non-metal or metalloid to those atoms.", "Electrons between the atoms, as in an electride, count as an atom's unless the density has a maximum there.", "The values leave out spin–orbit coupling.", "The remaining notes are on the crystal's structure and ground state.", "A non-collinear magnetic order, of which none was calculated, may be lower.", "r²SCAN can give a metal moments that are too large, or that the real one lacks, and can choose the wrong order.", "r²SCAN's large moments on Mn made several metals' volumes over 5% too large in our tests."], "caution": "The crystal's structure or ground state is in some doubt; see the notes after the results.", "structure": {"cell": {"a": 3.684, "c": 7.639}, "sites": [["Mn", "2a", 0, 0, 0], ["Mn", "2c", 0, 0.5, 0.25], ["Ni", "2b", 0, 0, 0.5], ["Ir", "2d", 0, 0.5, 0.75]], "relaxed_in": "r²SCAN", "starting_structure": "a calculated one from the Alexandria database"}, "values": {"mean_charges_e": {"Mn": 0.7, "Ni": -0.21, "Ir": -1.2}, "mean_basin_volumes_Å3": {"Mn": 10.4, "Ni": 12.0, "Ir": 19.0}}, "ground_state": {"method": "r²SCAN", "program": "our DFT code", "energy_above_hull_meV_per_atom": 82, "magnetic_order": "antiferromagnetic"}, "notes_on_the_results": {"notes": ["The remaining notes are on the crystal's structure and ground state.", "In its magnetic order, a distortion strains the crystal by up to 0.5% and shifts atoms by up to 0.05 Å, which is averaged out in the structure that is given."]}, "run_times": {"this_property": ["Our DFT code, r²SCAN single point with Bader charges (8 atoms, 880 k-points, spin-polarised): 1.7 min on 16 vCPUs (AMD EPYC)."]}}